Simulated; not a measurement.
{"formula": "InSe", "space_group": "R3m", "property": "band gap", "method": {"name": "HSE06, without phonons or spin–orbit coupling, but for the values that name the coupling", "program": "dft", "known_error": "In our tests on 150 semiconductors to which it gave 1 to 4 eV, HSE06 missed the measured gap by 0.3 eV on average, and was up to about 1 eV too narrow in ionic ones."}, "notes": ["Coordinates of k are in the reciprocal axes of the conventional cell."], "structure": {"cell": {"a": 4.019, "c": 25.252}, "sites": [["In", "3a", 0, 0, 0], ["In", "3a", 0, 0, 0.1103], ["Se", "3a", 0, 0, 0.2832], ["Se", "3a", 0, 0, 0.4938]], "relaxed_in": "r²SCAN+rVV10", "starting_structure": "a calculated one from the Materials Project"}, "values": {"band_gap_eV": 1.15, "gap_type": "direct", "valence_top_at": "zone-boundary point k = (0, 0, 1.5)", "conduction_bottom_at": "zone-boundary point k = (0, 0, 1.5)", "least_direct_gap_eV": 1.15, "band_gap_with_spin_orbit_eV": 1.12}, "measured": ["Measured: band gap 1.25 eV (γ, single crystal, 298 K, PL peak energy, exfoliated multilayer flake about 20 nm thick, photoluminescence).", "Measured: smallest direct gap 1.35 eV (rhombohedral)."], "ground_state": {"method": "r²SCAN+rVV10", "program": "dft", "energy_above_hull_meV_per_atom": 0, "band_gap_eV": 0.8, "magnetic_order": "none"}, "notes_on_the_results": {"notes": ["The gap with spin–orbit coupling is HSE06's, less the 0.03 eV that the coupling takes from the gap in r²SCAN on this structure."]}, "run_times": {"this_property": ["HSE06 single point (4 atoms, 196 k-points): 19 s on 16 vCPUs (AMD EPYC).", "r²SCAN single point, 2 runs (4 atoms): 4 s (100 k-points) and 7 s (392 k-points) on 4 vCPUs (AMD EPYC).", "r²SCAN single point with band energies, 2 runs (4 atoms, 242 k-points): 9 s (bands at 16 k-points) and 15 s (bands at 150 k-points) on 4 vCPUs (AMD EPYC).", "r²SCAN+SOC single point with band energies (4 atoms, 196 k-points, with a search for the band edges): 15 s on 16 vCPUs (AMD EPYC).", "Together these used 11 vCPU-minutes.", "Of these, the runs added for a study of the band edges with spin–orbit coupling used 6.3 vCPU-minutes."]}}